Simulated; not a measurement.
{"formula": "Ti2Fe3Sb2", "space_group": "R3m", "property": "lattice thermal conductivity", "of": {"temperature_K": 300}, "method": {"name": "the phonons' Boltzmann equation with three-phonon, four-phonon and isotope scattering but none by electrons or spins, and wave-like tunnelling between branches, on forces from r²SCAN", "program": "The DFT code, phono3py 4.13 and FourPhonon 1.3, with our own scripts for the force constants", "known_error": "In our test on six metals, against the lattice's part in published calculations that have the electrons' scattering, three came within 15% and three were about 2 to 4 times too high, and four carbides and nitrides that we checked for their high values were 4 to 9 times too high."}, "notes": ["The conductivity is a mean over directions, for the perfect lattice as it is at 0 K, whether or not that survives to this temperature.", "The force constants were fitted to the forces in 82 randomly displaced supercells, without the long-range forces of Born charges, which need a gap.", "In r²SCAN the crystal has no gap, or one of under 0.1 eV. Heat that electrons carry, which is most of a good metal's, is left out, and so is their scattering of phonons. In our test, InAs, InSb and black phosphorus, whose calculated gaps are under 0.1 eV, came within 13% of their measured conductivities. Cu, TiC and θ-TaN came within 15% of the lattice's part in published calculations that have that scattering, but W was 4 times as high. Al was about 2 to 3.5 times as high as published even without it. TiN, HfN, TaC and NbC, which were checked for their high values, were 4 to 9 times as high as published lattice parts.", "The strongest bonds set the cubic forces' share, which says little of a loosely held atom.", "The carriers' medians are weighted by the heat that each mode carries, and that of the free path needn't be the product of the other two. These medians follow whichever modes still carry the heat, so more scattering can raise them.", "Branches are counted from the lowest at each wavevector.", "The phonons' mesh has 1,521 wavevectors, and a listed mode's share of the heat is that of all its equivalent wavevectors together. The modes nearest Γ also stand for the longer waves that the mesh misses, so their shares, and those of the lowest frequencies, depend on the mesh.", "Tunnelling between branches is in the conductivity, and is left out of the shares of the heat and of the medians.", "The grains' walls are taken to scatter every phonon. The values by axis within one grain include tunnelling.", "The crystal is taken as perfectly ordered, and any mixing of its elements on one kind of site, as in a solid solution, would usually lower the conductivity, and greatly if their masses differ widely.", "An element's sites are numbered in the order in which the structure lists them.", "The heat capacity and the diffusivity too are the vibrations' alone.", "The supercells' electrons are smeared by 0.2 eV, which weakens any anomaly that comes from the Fermi surface.", "Wavevectors q are in the reciprocal axes of the conventional cell.", "The values leave out spin–orbit coupling.", "The remaining notes are on the crystal's structure and ground state.", "r²SCAN puts the magnetic metals Cr, Fe and Co too low in energy beside many of their compounds, so one that has been made can seem unstable, most of all where that element is among its competing phases.", "r²SCAN can give a metal moments that are too large, or that the real one lacks, and can choose the wrong order."], "caution": "Some of these results are doubtful; see the notes after them.", "values": {"conductivity_W_per_m_K": 10, "conductivity_by_axis_W_per_m_K": {"a": 11, "b": 11, "c": 9.6}, "isotopically_pure_conductivity_W_per_m_K": 10, "conductivity_in_100_nm_grains_W_per_m_K": 6.7, "conductivity_by_axis_within_one_100_nm_grain_W_per_m_K": {"a": 6.9, "b": 6.9, "c": 6.2}, "frequency_below_which_heat_is_carried_in_100_nm_grains_cm-1": {"50%": 93, "90%": 204}, "percent_of_heat_by_the_lowest_three_branches_in_100_nm_grains": 68, "lattice_thermal_diffusivity_mm2_per_s": 4.1, "isochoric_heat_capacity_MJ_per_m3_K": 2.5, "heat_carriers": {"median_free_path_nm": 38, "median_speed_km_per_s": 2.9, "median_lifetime_ps": 13, "percent_of_heat_capacity_that_carries_half_the_heat": 1.7}, "frequency_below_which_heat_is_carried_cm-1": {"50%": 79, "90%": 187}, "percent_of_heat_by_frequency_cm-1": {"0 to 25": 5, "25 to 50": 24, "50 to 75": 17, "75 to 100": 24, "100 to 125": 14, "125 to 150": 4, "150 to 175": 1, "175 to 200": 3, "200 to 225": 4, "over 225": 4}, "percent_of_heat_by_branch": {"1": 22, "2": 27, "3": 29, "4": 4, "5": 6, "6": 3, "7 to 21": 11}, "modes_that_carry_the_most_heat": [{"branch": 3, "at": "q = (1/13, 0, 0)", "equivalent_wavevectors": 6, "frequency_cm-1": 38, "speed_km_per_s": 5.3, "lifetime_ps": 56, "percent_of_heat": 4.7}, {"branch": 2, "at": "q = (1/13, 0, 0)", "equivalent_wavevectors": 6, "frequency_cm-1": 24, "speed_km_per_s": 3.3, "lifetime_ps": 78, "percent_of_heat": 2.5}, {"branch": 3, "at": "q = (0, 1/13, 1/3)", "equivalent_wavevectors": 6, "frequency_cm-1": 46, "speed_km_per_s": 5.2, "lifetime_ps": 38, "percent_of_heat": 2.4}, {"branch": 3, "at": "q = (0, 0, 1/3)", "equivalent_wavevectors": 2, "frequency_cm-1": 29, "speed_km_per_s": 5.3, "lifetime_ps": 91, "percent_of_heat": 2.0}, {"branch": 3, "at": "q = (1/13, 0, 1/3)", "equivalent_wavevectors": 6, "frequency_cm-1": 47, "speed_km_per_s": 5.2, "lifetime_ps": 27, "percent_of_heat": 1.7}, {"branch": 3, "at": "q = (1/13, 1/13, 1/3)", "equivalent_wavevectors": 12, "frequency_cm-1": 70, "speed_km_per_s": 5.0, "lifetime_ps": 17, "percent_of_heat": 1.7}, {"branch": 2, "at": "q = (1/13, 0, 1/3)", "equivalent_wavevectors": 6, "frequency_cm-1": 29, "speed_km_per_s": 3.3, "lifetime_ps": 63, "percent_of_heat": 1.6}, {"branch": 1, "at": "q = (1/13, 0, 1/3)", "equivalent_wavevectors": 6, "frequency_cm-1": 29, "speed_km_per_s": 3.2, "lifetime_ps": 58, "percent_of_heat": 1.4}], "heat_capacity_weighted_anharmonic_linewidth_percent_of_frequency": 0.48, "cubic_forces_at_classical_thermal_displacements_percent_of_harmonic": 15, "four_phonon_percent_of_heat_carrying_phonons_scattering": 3, "tunnelling_percent_of_conductivity": 1}, "structure": {"cell": {"a": 4.235, "c": 20.608}, "sites": [["Ti", "3a", 0, 0, 0], ["Ti", "3a", 0, 0, 0.4946], ["Fe", "3a", 0, 0, 0.1247], ["Fe", "3a", 0, 0, 0.6206], ["Fe", "3a", 0, 0, 0.8735], ["Sb", "3a", 0, 0, 0.2512], ["Sb", "3a", 0, 0, 0.7451]], "relaxed_in": "r²SCAN", "starting_structure": "a calculated one from the Open Quantum Materials Database"}, "ground_state": {"method": "r²SCAN", "program": "dft", "energy_above_hull_meV_per_atom": 101, "magnetic_order": "antiferromagnetic"}, "notes_on_the_results": {"notes": ["The forces are those of the antiferromagnetic state that was calculated, at 0 K. Its spins then have less symmetry than the crystal, so the fit averages the force constants over their domains, and misses the harmonic forces by 3.4%. Heat that the spins carry is left out, and so is their scattering of phonons. That scattering would lower the lattice's part, above all where the spins are disordered.", "The conductivity would be 3% higher without four-phonon scattering, and 2% lower in the relaxation-time approximation.", "Our own correction for the longest sound waves, which phono3py's mesh samples poorly, gives 9% of the conductivity.", "By the fitted force constants, the lowest optical mode at Γ is 120 cm⁻¹, moving the atoms mostly perpendicular to c, with 72% of its kinetic energy on Sb (43% on Sb2 and 29% on Sb1) and 26% on Fe (12% on Fe2); and the lowest mode of the waves that double the cell, at q = (0, 0, 3/2), is 70 cm⁻¹, moving the atoms mostly perpendicular to c, with 46% of its kinetic energy on Sb (38% on Sb1), 41% on Fe (18% on Fe3 and 15% on Fe2) and 13% on Ti (11% on Ti2). A mode can be low because its atoms are heavy, so these shares needn't show which atom is held most loosely.", "A separate calculation of its harmonic spectrum, by frozen waves, found no imaginary mode at its own wavevectors.", "The remaining notes are on the crystal's structure and ground state.", "In its magnetic order, a distortion strains the crystal by up to 0.5% and shifts atoms by up to 0.02 Å, which is averaged out in the structure that is given.", "The ground state's bands, in r²SCAN, touch or overlap only slightly, and that functional can close a real gap."]}, "run_times": {"this_property": ["Drawing of randomly displaced supercells: 2 s on 4 vCPUs (AMD EPYC).", "r²SCAN single point, 90 runs (spin-polarised): from 51 s (42 atoms, 3×3×3 k-mesh) to 11 min (70 atoms, 36 k-points) on 16 vCPUs, summing to 6.2 h.", "phono3py and FourPhonon, phonon Boltzmann transport with three-phonon scattering and randomly sampled four-phonon processes, after a fit of force constants to given forces (7 atoms, 1,521 three-phonon q-points): 3.8 min on 16 vCPUs (AMD EPYC).", "Together these used 100 vCPU-hours."]}}